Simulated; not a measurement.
{"formula": "WH2Br6", "space_group": "C2/c", "property": "Bader charges", "method": {"name": "r²SCAN+U+rVV10 (U = 3 eV on W), with Bader's analysis of the density", "program": "our DFT code", "known_error": "In our tests on over 100 crystals, our DFT code's and VASP's mean charges of an element differed by 0.01 e in the median, and by about 0.3 e at most, in perchlorates, where our DFT code's match a calculation with all the electrons."}, "notes": ["Sites are numbered by element in the order of the structure's list, and are given only where an element's atoms differ by 0.05 e or more.", "A Bader charge is not an oxidation state: in a salt it's usually smaller, and in an alloy it also counts how the atoms share the space.", "Our own script averages the atoms' charges, and gives any maximum of the density on a bond between two like atoms of a non-metal or metalloid to those atoms.", "The values leave out spin–orbit coupling.", "The remaining notes are on the crystal's structure and ground state.", "The magnetic orders were compared without spin–orbit coupling, which is strong on W, and can change which is lowest.", "r²SCAN+U+rVV10 can choose the wrong magnetic order, or give one to a crystal that really has none."], "caution": "The crystal's structure or ground state is in some doubt; see the notes after the results.", "structure": {"cell": {"a": 12.949, "b": 11.391, "c": 6.493, "beta": 95.33}, "sites": [["W", "4e", 0, 0.0942, 0.25], ["H", "8f", 0.1259, 0.4798, 0.4463], ["Br", "8f", 0.1091, 0.0786, 0.6083], ["Br", "8f", 0.1211, 0.2357, 0.1236], ["Br", "8f", 0.1298, 0.4084, 0.6305]], "relaxed_in": "r²SCAN+U+rVV10 (U = 3 eV on W)", "starting_structure": "a calculated one from the Alexandria database"}, "values": {"mean_charges_e": {"W": 1.81, "H": 0.19, "Br": -0.37}, "charges_of_unlike_sites_e": {"Br1": -0.47, "Br2": -0.44, "Br3": -0.19}, "mean_basin_volumes_Å3": {"W": 14.6, "H": 5.4, "Br": 35.4}}, "ground_state": {"method": "r²SCAN+U+rVV10", "program": "our DFT code", "energy_above_hull_meV_per_atom": 15, "magnetic_order": "antiferromagnetic", "kind_of_order_is_decided_in_this_method": false}, "notes_on_the_results": {"notes": ["The remaining notes are on the crystal's structure and ground state.", "The magnetic order is undecided, since the lowest states are too close to rank with confidence.", "A U works against bonds between atoms of Mo or W, and favours moments in their place. In this crystal, atoms of Mo or W have moments, and their polyhedra share edges or faces. Not all such neighbours really bond. But if these do, their moments, their couplings and the gap may be false, and a form with shorter bonds may be more stable.", "The gap in r²SCAN+U+rVV10 may be too narrow, but a U on Mo or W can also open a gap in a crystal that is really a metal."]}, "run_times": {"this_property": ["Our DFT code, r²SCAN+U+rVV10 single point with Bader charges (36 atoms, 48 k-points, spin-polarised): 96 s on 16 vCPUs (Intel Xeon)."]}}